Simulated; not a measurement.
{"formula": "FeCo7", "space_group": "Cmmm", "property": "magnetic moments under pressure", "method": {"name": "r²SCAN, from cells of slightly less and more volume with the shape and atoms relaxed, at 0 K", "program": "dft", "known_error": "In our tests of r²SCAN on three strongly magnetic metals, the net moment's fall with pressure was within 12% of the measured one in two of them, but three times too small in YFe₂, and in 29 crystals whose d ln m/d ln V was 1 or more, another meta-GGA found no magnetic order in half, and typically differed by a factor of two in the rest."}, "notes": ["The remaining notes are on the crystal's structure and ground state.", "r²SCAN puts the magnetic metals Cr, Fe and Co too low in energy beside many of their compounds, so one that has been made can seem unstable, most of all where that element is among its competing phases.", "r²SCAN can give a metal moments that are too large, or that the real one lacks, and can choose the wrong order."], "values": {"log_moment_slope_with_log_volume": 0.42, "hydrostatic_bulk_modulus_GPa": 208}, "structure": {"cell": {"a": 4.971, "b": 9.956, "c": 3.539}, "sites": [["Fe", "2a", 0, 0, 0], ["Co", "2b", 0.5, 0, 0], ["Co", "4i", 0, 0.253, 0], ["Co", "8q", 0.2473, 0.3735, 0.5]], "relaxed_in": "r²SCAN", "starting_structure": "a calculated one from the Alexandria database"}, "ground_state": {"method": "r²SCAN", "program": "dft", "energy_above_hull_meV_per_atom": 44, "magnetic_order": "ferromagnetic"}, "notes_on_the_results": {"notes": ["With 2% less and more volume (steps of 0.02 in ln V), and the shape and atoms relaxed, in the same magnetic order, the pressure changes by +4.33 and −3.98 GPa, which is a bulk modulus of 208 GPa. Each 1% of volume changes a by 0.30%, b by 0.31% and c by 0.39%.", "The integral of the spin density's size, which is 2.20 μB per atom, changes by −0.89% when squeezed and by +0.80% when stretched, so d ln m/d ln V is 0.42. The net moment changes by −0.119 and +0.100 μB per formula unit."]}, "run_times": {"this_property": ["r²SCAN relaxation in a fixed cell, 8 runs (8 atoms, 960 k-points, spin-polarised): from 16 s (1 step) to 40 s (3 steps) on 16 vCPUs, summing to 3.0 min."]}}